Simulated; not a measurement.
{"formula": "NdBi2O4Br", "space_group": "P4/mmm", "property": "effective masses", "method": {"name": "r²SCAN without spin–orbit coupling or phonons, as the bare bands' conductivity masses, averaged over each edge's carriers at 300 K", "program": "Our DFT code and BoltzTraP2 26.3.1", "known_error": "Without spin–orbit coupling, masses in compounds of Tl, Pb, Bi, Po or At can be far off, and in our tests on two lead chalcogenides were about four times the measured ones or more."}, "notes": ["A carrier's mass is the harmonic mean over directions.", "The distance to the next band is the least at one k-point, among the states within 0.1 eV of the edge.", "Spin–orbit coupling on its heavy atoms can change the masses markedly.", "Real 4f levels, which are left out, can lie within the gap, and then take the place of a band edge.", "The remaining notes are on the crystal's structure and ground state.", "Nd is calculated as trivalent, with its 4f electrons held in the core, so their moment and levels are left out. Its PAW file is pslibrary's, regenerated with an added f projector that was set by agreement with VASP.", "The gap in r²SCAN is typically 20 to 30% too narrow, by our tests.", "With spin–orbit coupling a gap in r²SCAN is usually too narrow, so it needn't be nearer the real one than the gap without.", "The ground state's values with spin–orbit coupling are our DFT code's without it, plus the changes that VASP finds in r²SCAN, since our DFT code can't add it with our PAW files that hold 4f electrons in the core."], "caution": "The crystal's structure or ground state is in some doubt; see the notes after the results.", "structure": {"cell": {"a": 3.945, "c": 9.344}, "sites": [["Nd", "1a", 0, 0, 0], ["Bi", "2h", 0.5, 0.5, 0.272], ["O", "4i", 0, 0.5, 0.1571], ["Br", "1b", 0, 0, 0.5]], "relaxed_in": "r²SCAN", "starting_structure": "a measured one from the Crystallography Open Database"}, "values": {"electron_mass_mₑ": 0.28, "electron_masses_by_direction_mₑ": {"in the ab plane": 0.22, "along c": 0.56}, "electron_density_of_states_mass_mₑ": 0.3, "effective_density_of_conduction_states_at_300_K_per_cm3": 4.1e+18, "conduction_bottom_at": "Γ", "distance_to_the_next_conduction_band_eV": 2.0, "hole_mass_mₑ": 1.1, "hole_masses_by_direction_mₑ": {"in the ab plane": 1.1, "along c": 1.2}, "hole_density_of_states_mass_mₑ": 2.0, "effective_density_of_valence_states_at_300_K_per_cm3": 7.3e+19, "valence_top_at": "R", "distance_to_the_next_valence_band_eV": 0.59}, "ground_state": {"method": "r²SCAN", "program": "our DFT code", "energy_above_hull_meV_per_atom": 0, "magnetic_order_without_4f_moments": "none"}, "notes_on_the_results": {"notes": ["The remaining notes are on the crystal's structure and ground state.", "The ground state's band edges weren't searched for again with spin–orbit coupling, so its gap with that may be too wide."]}, "run_times": {"this_property": ["Our DFT code, r²SCAN single point with band energies, 2 runs (8 atoms, 64 k-points): 9 s (bands at 50 k-points) and 10 s (bands at 67 k-points) on 4 vCPUs (AMD EPYC).", "Our DFT code, r²SCAN single point with band energies, 4 runs (8 atoms, 64 k-points): from 6 s (bands at 320 k-points) to 12 s (bands at 219 k-points) on 16 vCPUs (AMD EPYC), summing to 35 s.", "BoltzTraP2, band interpolation and Boltzmann transport (8 atoms, 3 bands, 546 irreducible k-points): 22 s on 4 vCPUs (Intel Xeon).", "Together these used 12 vCPU-minutes."]}}